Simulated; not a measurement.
{"what": "The least recoil energy that knocks AlF off a surface, as in sputtering and in the ion step of plasma atomic layer etching", "surface": "a rearranged form of amorphous Al₂O₃ with F, then modified (O replaced by 2 F: 2 in the cell, or 1.8 per nm²)", "kick": "It's given to the group AlF, led by its Al, along the outward normal. All its atoms get the same velocity, whereas a real collision usually hits one. Of a recoil of the Al alone, only 59% would be the motion of the group as a whole, so its threshold could be quite different.", "series": "Other records change the material, its ending, the modifier, its coverage, the kicked atoms or the angle.", "method": "Born–Oppenheimer molecular dynamics in plane-wave PAW DFT, with r²SCAN in VASP, a cutoff of 400 eV and no dipole correction. It has Γ alone, Gaussian smearing of 0.08 eV, whose free energy it follows, and the PAW files Al, F, H and O.", "search": "The kicked atoms are given one common velocity, and the rest start still, at 0 K. Velocity Verlet moves them on VASP's forces, with no thermostat and a time step that keeps each move under about 0.1 Å. As bonds stretch, the electrons are solved again from spin-polarised starts, and a lower state is taken. A trial near the threshold then goes back to about where that state became the lower. The energy that it still gains is added to the outward motion of the kicked atoms and their ligands. A trial ends once the leading atom has turned back, or has come clear, with whatever it carries, by 2.5 Å more than the covalent radii's sum and at least 4 Å, or by 0.8 Å less once it's over the whole slab and pulled by under 0.2 eV/Å. One that does neither in 1.6 ps or 700 steps, or that nears the slab's next image, counts as not leaving. One that is clear counts as leaving if it has energy to spare. That is its kinetic energy along the normal, less the binding that remains and the numerical drift of the total energy, of which a hot molecule, or one with atoms that weren't kicked, is charged only its rise's share. The binding comes from the slab and the fragment calculated apart, each neutral and as it stands. Kicks are tried until one that takes it off and one that doesn't lie within 6%. That assumes that a stronger kick never does less, which can fail where the atom runs into others or can take them with it. Where that seemed likely, a weaker kick was tried too.", "limits": "This is one site and one direction, and counts only the first flight. What leaves is taken to be neutral, and the electrons stay in their lowest state that was found. Their total spin is free to change, which a real flight may be too quick for, and would then cost more. There are no vibrations, which would spread the threshold, and no spin–orbit coupling, which would lower it for a heavy open-shell atom. It isn't the ion energy at which sputtering begins, since an ion passes on only part of its energy, and that has to be turned outwards.", "check_against_measurements": "Three thresholds in r²SCAN were checked against electron-beam damage. A threshold's largest part is the energy to free an atom, which was checked by 24 elements' cohesive energies, without zero-point or spin–orbit terms. In r²SCAN those are a mean of 0.36 eV (6%) off, and the differences between elements 0.51 eV (25%), of which 94% have the right sign. The three thresholds meet the marks that were set beforehand, and those differences miss theirs, of 20%. Neither check has a surface of this sort, so it's unchecked.", "slab": "Al₃₆F₁₂H₆O₅₁, over 111 Å². The slab was cut from a glass that the learned potential PET-MAD-S 1.6 quenched from the melt, and that r²SCAN+rVV10 relaxed to zero stress. Its lower part is held, and carries three split water molecules. That potential placed the water, and annealed the slab, and r²SCAN+rVV10 then chose among several forms. The top's F atoms took the places of the hydroxyls from four split water molecules. This is one patch of 1.1 nm² of one glass, whose sites differ from each other and from other patches'. All that, and any count in its name, describes the surface as it was first made. A further search with nothing added, on learned potentials and then in DFT, found a rearranged form, which is the start here. Its energy against the first, in eV a cell, is -1.16 in r²SCAN+rVV10, -1.45 in RPBE and -1.20 in rev-vdW-DF2. Back bonds broken: 5 Al–O and 3 Al–F. New ones: 3 Al–F and 3 Al–O. Some F has gone into the slab, down to 3.6 Å under its top cation. A real surface needn't have this form. The modified layer is the lowest, in r²SCAN+rVV10 in our DFT code, of those that learned potentials proposed after 4,747 trial structures. A plasma leaves a layer that is less ordered, and often thicker. Its lattice is r²SCAN+rVV10's, from our DFT code. Its free atoms were relaxed in r²SCAN in VASP, to a largest force of 0.03 eV/Å.", "threshold_in_r²SCAN": {"eV": 12.5, "between_eV": [12.46, 13.15], "found": "where the spare energy vanishes, by interpolation", "the_Al_leaves_just_above_it_as": "AlF₂"}, "the_kicked_atoms": {"about": "In r²SCAN, before the kick. Bonds are judged by distance, up to 1.25 times the covalent radii's sum, but none is counted between a compound's cations, and only one for an H on a non-metal. Bader's charges scatter by about 0.1 e between like atoms.", "kicked_mass_Da": 46.0, "depth_of_the_Al_under_the_highest_atom_Å": 1.46, "bonds_to_the_rest_Å": {"Al–O": [1.77], "Al–F": [1.82, 1.83, 1.94]}, "bonds_within_the_group_Å": {"Al–F": [1.65]}, "Bader_charges_e": {"the_kicked_Al": 2.53, "the_whole_group": 1.7, "mean_of_the_atoms_that_hold_it": {"F": -0.87, "O": -1.62}}, "the_slab's_gap_on_these_k_points_eV": 4.84}, "frozen_removal_energy": {"about": "The energy to take the kicked atoms far away with every atom frozen, theirs and the slab's, as single points on the r²SCAN structure. The slab and the free atoms are each neutral, and each the lowest that a few starting spins led to. The other methods start from r²SCAN's electronic states, and only rVV10 has long-range dispersion. Nothing relaxes, so it's more than a desorption energy.", "eV": {"r²SCAN": 12.53, "r²SCAN+rVV10": 12.69, "PBEsol": 11.94, "RPBE": 10.72, "HSE06": 12.75}, "the_methods": "agree that it costs energy", "spread_eV": 2.02, "spread_%_of_r²SCAN's": 16.1, "moments_in_r²SCAN_μB": {"free AlF": 0, "the slab that is left": 1.96}}, "trials_in_r²SCAN": [{"kick_eV": 12.46, "outcome": "AlF₂ comes clear, but would fall back", "after_fs": 170, "steps_calculated": 74, "highest_rise_of_the_group's_centre_Å": 3.91, "kinetic_energy_along_the_normal_eV": 0.4, "binding_that_remains_eV": 0.49, "spare_eV": -0.09, "gained_by_changes_of_spin_state_eV": 0.01, "drift_of_the_total_energy_%_of_the_kick": 0.0}, {"kick_eV": 13.15, "outcome": "AlF₂ leaves", "after_fs": 139, "steps_calculated": 63, "highest_rise_of_the_group's_centre_Å": 4.41, "kinetic_energy_along_the_normal_eV": 1.43, "binding_that_remains_eV": 0.21, "spare_eV": 1.23, "gained_by_changes_of_spin_state_eV": 0.02, "drift_of_the_total_energy_%_of_the_kick": -0.1}, {"kick_eV": 17.84, "outcome": "AlF₂ leaves", "after_fs": 66, "steps_calculated": 48, "highest_rise_of_the_group's_centre_Å": 3.79, "kinetic_energy_along_the_normal_eV": 6.26, "binding_that_remains_eV": 0.47, "spare_eV": 5.7, "gained_by_changes_of_spin_state_eV": 0.03, "drift_of_the_total_energy_%_of_the_kick": 0.6}], "the_slowest_flight_that_left": {"about": "In r²SCAN, after the kick of 13.15 eV. The rise, the kinetic energy and the pull are along the normal, for the centre of mass of the kicked atoms with any ligands that hung on them, less any that have broken away. Their moment is that within the PAW spheres, which hold only part of it.", "columns": ["fs", "rise_Å", "kinetic_energy_eV", "the_cell's_potential_energy_eV", "pull_back_eV_per_Å", "moment_μB"], "rows": [[7.32, 0.53, 11.43, 1.69, 5.36, 0.0], [15.04, 1.03, 8.47, 4.29, 6.21, 0.0], [23.94, 1.51, 5.53, 6.61, 5.96, 0.0], [38.11, 2.07, 2.4, 8.35, 4.82, 0.0], [55.69, 2.53, 1.53, 9.27, -0.94, 0.07], [76.81, 3.04, 1.05, 9.67, 1.27, 0.22], [100.76, 3.55, 1.45, 9.76, -0.73, 0.18], [121.87, 4.05, 1.1, 9.74, 0.97, 0.27]], "hardest_pull_eV_per_Å": 6.24, "at_a_rise_of_Å": 1.19, "as_AlF₂_comes_clear": {"angle_from_the_normal_deg": 25, "kinetic_energy_of_its_sideways_motion_eV": 0.3, "kinetic_energy_of_its_rotation_and_vibration_eV": 0.46, "kinetic_energy_of_the_slab_eV": 1.47, "largest_move_of_an_atom_of_the_slab_Å": 1.37}}, "tests_of_the_method": {"The frozen removal energy in r²SCAN on a shifted 2×2 mesh": {"eV": 12.53, "difference_eV": 0.0, "difference_%": 0.0}}, "structure": {"about": "In Å, with atoms counted from 0.", "cell": [[10.363, 0.0, 0.0], [-0.074, 10.699, 0.0], [0.0, 0.0, 25.5]], "symbols": ["Al", "Al", "O", "O", "O", "Al", "O", "Al", "O", "O", "O", "Al", "O", "O", "O", "Al", "O", "Al", "Al", "Al", "Al", "O", "O", "O", "O", "Al", "O", "O", "O", "Al", "O", "Al", "O", "Al", "Al", "O", "O", "O", "O", "Al", "O", "O", "Al", "O", "H", "H", "O", "H", "H", "O", "H", "H", "Al", "Al", "O", "O", "O", "O", "O", "Al", "O", "Al", "Al", "O", "O", "Al", "O", "Al", "O", "Al", "Al", "O", "Al", "O", "Al", "O", "O", "Al", "Al", "O", "Al", "O", "O", "Al", "O", "Al", "Al", "O", "O", "Al", "Al", "O", "F", "F", "F", "F", "F", "F", "F", "O", "F", "F", "F", "F", "F"], "positions": [[1.776, 5.05, 4.104], [1.059, 2.227, 4.485], [7.309, 9.059, 3.923], [9.895, 2.857, 3.856], [2.843, 6.349, 4.106], [8.641, 10.293, 4.097], [2.407, 3.369, 4.13], [9.449, 4.684, 4.081], [7.394, 1.112, 4.008], [9.609, 8.793, 4.656], [0.419, 4.942, 5.326], [3.141, 7.388, 5.432], [5.21, 2.731, 4.013], [3.776, 9.044, 5.201], [1.708, 0.529, 4.281], [8.071, 7.672, 4.858], [9.387, 0.712, 5.424], [8.473, 2.212, 4.85], [3.864, 3.176, 5.336], [5.698, 9.097, 4.78], [2.936, 10.63, 5.5], [1.593, 7.613, 6.329], [4.031, 1.361, 5.509], [7.882, 4.029, 4.639], [8.667, 6.339, 3.703], [10.305, 8.272, 6.16], [9.011, 7.104, 6.36], [6.329, 7.542, 5.528], [4.096, 6.629, 6.674], [0.954, 4.024, 6.782], [0.801, 2.328, 6.245], [0.226, 0.58, 6.739], [2.728, 4.054, 6.619], [5.694, 1.061, 4.626], [6.879, 4.149, 6.114], [1.936, 10.629, 6.955], [9.971, 9.604, 7.252], [5.972, 10.427, 5.972], [5.134, 4.168, 6.174], [5.875, 6.843, 7.183], [7.274, 5.504, 7.122], [7.605, 2.534, 6.503], [4.009, 4.947, 7.604], [0.467, 5.129, 2.828], [0.559, 4.656, 2.0], [9.216, 6.821, 3.071], [5.081, 10.394, 3.52], [5.632, 10.403, 2.731], [5.85, 3.325, 3.611], [9.748, 10.666, 2.761], [9.607, 0.713, 2.198], [1.074, 0.032, 3.696], [8.885, 5.943, 7.682], [1.984, 7.23, 8.054], [10.082, 4.636, 7.881], [5.208, 5.795, 8.66], [2.481, 5.623, 8.563], [9.835, 1.255, 8.274], [0.295, 7.443, 8.69], [5.832, 10.148, 7.698], [2.444, 1.386, 9.422], [9.745, 4.336, 9.733], [2.649, 10.394, 8.676], [8.653, 5.864, 9.5], [2.736, 8.531, 8.985], [10.087, 9.157, 8.917], [6.365, 8.432, 8.169], [8.179, 1.8, 7.994], [0.602, 5.468, 10.536], [5.429, 3.192, 12.012], [0.66, 1.286, 9.698], [4.404, 10.64, 8.528], [5.091, 5.967, 10.403], [0.897, 10.23, 9.592], [3.721, 2.491, 9.789], [3.318, 3.911, 10.67], [8.811, 8.539, 9.949], [7.035, 8.42, 9.878], [2.756, 8.22, 10.76], [7.022, 0.605, 8.585], [8.651, 2.466, 12.079], [3.45, 6.576, 10.883], [6.539, 6.967, 10.683], [2.324, 5.255, 10.314], [6.02, 4.701, 11.285], [6.277, 0.691, 10.23], [5.119, 9.581, 12.22], [5.196, 2.007, 10.646], [6.202, 9.717, 10.73], [9.958, 6.985, 10.401], [7.644, 5.517, 11.074], [8.749, 4.03, 11.256], [8.891, 6.62, 11.844], [1.021, 7.929, 11.174], [9.359, 2.175, 13.538], [4.373, 3.248, 8.38], [4.348, 3.274, 13.246], [8.247, 3.183, 9.029], [11.009, 3.1, 9.638], [3.535, 9.441, 11.587], [7.749, 1.288, 11.026], [-0.267, 1.548, 11.172], [5.645, 8.332, 13.174], [5.483, 11.141, 12.752], [6.976, 2.781, 12.744]], "held_atoms": [0, 1, 2, 3, 4, 5, 6, 7, 8, 9, 10, 11, 12, 13, 14, 15, 16, 17, 18, 19, 20, 21, 22, 23, 24, 25, 26, 27, 28, 29, 30, 31, 32, 33, 34, 35, 36, 37, 38, 39, 40, 41, 42, 43, 44, 45, 46, 47, 48, 49, 50, 51], "kicked_atoms": [80, 94], "direction_of_the_kick": [0, 0, 1], "moves_of_over_0.2_Å_by_the_end_of_the_trial_at_13.15_eV": {"O 60": [-0.1, -0.08, -0.2], "O 64": [0.13, -0.19, -0.01], "Al 69": [-0.53, 0.25, -0.32], "Al 70": [0.08, -0.19, 0.23], "Al 72": [-0.01, 0.2, -0.09], "O 73": [0.08, -0.21, -0.11], "Al 74": [0.09, -0.38, -0.21], "O 75": [0.02, -0.31, 0.07], "Al 77": [0.0, 0.22, 0.02], "O 79": [-0.02, 0.1, 0.17], "Al 80": [-0.69, 1.21, 4.39], "O 81": [-0.02, -0.2, 0.1], "O 82": [-0.03, 0.19, -0.05], "Al 83": [-0.05, -0.2, 0.08], "O 84": [-0.11, 0.18, -0.04], "Al 85": [0.24, 0.18, 0.41], "Al 90": [-0.11, 0.2, 0.05], "O 91": [-0.04, 0.3, 0.28], "F 94": [-1.02, 1.74, 4.42], "F 96": [0.54, -0.06, 0.09], "F 98": [-0.32, -0.22, 0.61], "O 99": [0.08, -0.17, 0.06], "F 100": [0.23, 0.2, 0.27], "F 101": [1.02, -0.83, 0.38], "F 104": [0.23, -0.13, 2.75]}}, "run_times": ["r²SCAN relaxation in VASP (105 atoms): 415 s on 32 vCPUs (AMD EPYC).", "single point in VASP (r²SCAN), 7 runs (102 to 105 atoms): 58 to 1,526 s each on 32 vCPUs (AMD EPYC, Intel Xeon).", "single points of a free atom or molecule in VASP, in several spin states (r²SCAN), 4 runs (2 to 3 atoms): 59 to 430 s each on 16 vCPUs (AMD EPYC, Intel Xeon).", "a leg of a r²SCAN trajectory in VASP, 7 runs (105 atoms): 2,044 to 4,658 s each on 32 vCPUs (AMD EPYC, Intel Xeon).", "single points in VASP (r²SCAN, r²SCAN+rVV10, PBEsol, RPBE), 2 runs (103 to 105 atoms): 119 to 554 s each on 32 vCPUs (AMD EPYC).", "single points of a free atom or molecule in VASP, in several spin states (r²SCAN, r²SCAN+rVV10, PBEsol, RPBE) (2 atoms): 67 s on 16 vCPUs (AMD EPYC).", "r²SCAN single point in VASP, with Bader's charges by critic2 (105 atoms): 86 s on 32 vCPUs (AMD EPYC).", "single points in VASP (r²SCAN, HSE06), 2 runs (103 to 105 atoms): 423 to 1,177 s each on 32 vCPUs (AMD EPYC).", "single points of a free atom or molecule in VASP, in several spin states (r²SCAN, HSE06) (2 atoms): 54 s on 16 vCPUs (Intel Xeon)."]}